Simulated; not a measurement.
{"formula": "BiAuSnTe3", "space_group": "P2_1/m", "property": "refractive index and optical absorption", "method": {"name": "r²SCAN+rVV10 by independent particles, moved to HSE06's gap, without excitons, local fields, phonons or spin–orbit coupling", "program": "dft", "known_error": "In our tests on 54 crystals with direct gaps over 1.2 eV, it missed the refractive index measured below the gap by 3% on average, while Abbe numbers were about a quarter too high, and absorption near the edge was often only half the measured."}, "notes": ["If p, d or f levels of Bi, Au and Te form a band edge, spin–orbit coupling mixes them, which can shrink the spread between polarisations.", "The onsets share the error of HSE06's gap. In our tests on 56 compounds of Tl, Pb or Bi, HSE06 without spin–orbit coupling missed the measured gap by 0.5 eV on average, and was usually too wide.", "Coordinates of k are in the reciprocal axes of the conventional cell.", "The remaining notes are on the crystal's structure and ground state.", "The ground state's two gaps alone don't show whether spin–orbit coupling has inverted the bands.", "Without spin–orbit coupling, the gap in r²SCAN+rVV10 of a compound of Pb, Bi or Po can be far wider than the real one, as it is in PbTe and Bi₂Te₃.", "With spin–orbit coupling a gap in r²SCAN+rVV10 is usually too narrow, unless the bands are inverted, so it needn't be nearer the real one than the gap without."], "caution": "Some of these results are doubtful; see the notes after them.", "values": {"refractive_index_at_long_wavelengths": 4.76, "electronic_permittivity": 22.6, "refractive_index_at_589_nm": 5.53, "refractive_index_at_589_nm_by_polarisation": {"nearly perpendicular to the bc plane": 5.31, "along b": 6.11, "at 4° from c": 5.41}, "birefringence_at_long_wavelengths": 0.845, "birefringence_at_589_nm": 0.791, "abbe_number": null, "onset_of_direct_absorption_at_1_per_μm_eV": 1.2, "onset_above_band_gap_eV": 0.33, "onset_of_direct_absorption_at_10_per_μm_eV": 1.45, "direct_absorption_at_589_nm_per_μm": 81, "efficiency_of_an_ideal_solar_cell_0.5_μm_thick_by_direct_absorption_percent": 21.4}, "structure": {"cell": {"a": 8.529, "b": 4.341, "c": 10.148, "beta": 100.59}, "sites": [["Bi", "2e", 0.1686, 0.25, 0.1405], ["Au", "2e", 0.5712, 0.25, 0.5833], ["Sn", "2e", 0.6773, 0.25, 0.3076], ["Te", "2e", 0.0889, 0.25, 0.8383], ["Te", "2e", 0.2207, 0.25, 0.4687], ["Te", "2e", 0.5674, 0.25, 0.8553]], "relaxed_in": "r²SCAN+rVV10", "starting_structure": "a calculated one from the Alexandria database"}, "ground_state": {"method": "r²SCAN+rVV10", "program": "dft", "energy_above_hull_meV_per_atom": 89, "magnetic_order": "none"}, "notes_on_the_results": {"notes": ["Every transition is moved up by 0.34 eV, which makes the least direct gap 1.19 eV, as in HSE06. The band gap in HSE06 is 0.88 eV, and without phonons nothing is absorbed between the two.", "The transition across r²SCAN+rVV10's least direct gap, at a point near k = (0.01, 0.05, −0.02), is allowed: its Kane energy 2|p|²/m is 1.95 eV, as a mean over polarisations.", "Some polarisation reaches 1 per μm at 1.19 eV, and at 1.36 eV all of them do, a spread of 0.17 eV. The first polarisation lies along b and the last at 11° from a, 90° apart.", "Up to 8 eV, the mean ε₂, smoothed by 0.1 eV, has a peak of 42 at 2.0 eV.", "Light of 589 nm lies above the direct gap, so the index there is the real part of a complex one, which we haven't tested and which can change fast with the wavelength. The mean index doesn't rise from 656 nm to 486, where it is 6.80 and 4.49, so it has no Abbe number.", "Sunlight (AM1.5G) offers 52.1 mA/cm² above the band gap of 0.88 eV, of which a film 500 nm thick on a mirror, with no reflection at its front, absorbs 39.6 by direct transitions. With only the radiative loss of a perfect absorber with that gap, a film's efficiency would be 21.4%.", "Spin–orbit coupling, which is left out, narrows the least direct gap by 0.47 eV, and may move the onsets by as much. A solar cell's efficiency could be far from this one.", "Spin–orbit coupling may invert these bands, which would make this spectrum's edge false.", "The remaining notes are on the crystal's structure and ground state.", "Started from a learned potential's guess instead, DFT relaxes the crystal into another form, with space group P2_1/m and 31.38 Å³ per atom, which is 18 meV per atom lower, and which the energy above the hull doesn't count."]}, "run_times": {"this_property": ["HSE06 single point with band energies (12 atoms, 50 k-points, bands at 12 k-points): 47 s on 16 vCPUs (AMD EPYC).", "r²SCAN+rVV10 single point with independent-particle optics (12 atoms, 96 k-points, 48-point k-mesh for the optics, 161 bands, k·p interpolation between the k-points): 50 s on 16 vCPUs (AMD EPYC).", "r²SCAN+rVV10 single point with independent-particle optics (12 atoms, 96 k-points, 1 k-point for the optics, 20 empty bands): 21 s on 16 vCPUs (AMD EPYC).", "Together these used 31 vCPU-minutes."]}}